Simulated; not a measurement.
{"formula": "La2Ir4BiSb3", "space_group": "P-4m2", "property": "electric field gradients and quadrupole couplings", "method": {"name": "r²SCAN", "program": "dft", "known_error": "These runs use the DFT code's usual PAW data, as the ground state did."}, "notes": ["Spin–orbit coupling is left out, which can move the gradients at and beside Ir, Bi and Sb. In our tests it moved some heavy elements' by next to nothing, and Bi's in Bi₂Se₃ by over half.", "The gradients are those of the magnetic state, whose order, uneven filling of the orbitals or slight distortion can give a site a gradient or an asymmetry that the structure's symmetry forbids. Where it makes a site's atoms differ, the largest is given. An NQR line leaves out the hyperfine field of that order, which would split it.", "The remaining notes are on the crystal's structure and ground state.", "The magnetic orders were compared without spin–orbit coupling, which is strong on Ir, and can change which is lowest.", "r²SCAN can give a metal moments that are too large, or that the real one lacks, and can choose the wrong order."], "caution": "The crystal's structure or ground state is in some doubt; see the notes after the results.", "structure": {"cell": {"a": 4.584, "c": 10.646}, "sites": [["La", "2g", 0, 0.5, 0.2411], ["Ir", "1a", 0, 0, 0], ["Ir", "1b", 0.5, 0.5, 0], ["Ir", "2g", 0, 0.5, 0.6302], ["Bi", "1c", 0.5, 0.5, 0.5], ["Sb", "1d", 0, 0, 0.5], ["Sb", "2g", 0, 0.5, 0.8711]], "relaxed_in": "r²SCAN", "starting_structure": "a calculated one from the Alexandria database"}, "values": {"sites": {"La": {"Vzz_1e21_V_per_m2": 4.31, "asymmetry": 0.15, "isotope": "139La", "quadrupole_coupling_size_MHz": 21.5, "highest_NQR_line_MHz": 4.59}, "Ir1": {"Vzz_1e21_V_per_m2": -14.0, "asymmetry": 0.0, "isotope": "191Ir", "quadrupole_coupling_size_MHz": 275, "highest_NQR_line_MHz": 138}, "Ir2": {"Vzz_1e21_V_per_m2": -15.3, "asymmetry": 0.0, "isotope": "191Ir", "quadrupole_coupling_size_MHz": 301, "highest_NQR_line_MHz": 150}, "Ir3": {"Vzz_1e21_V_per_m2": -5.99, "asymmetry": 0.74, "isotope": "191Ir", "quadrupole_coupling_size_MHz": 118, "highest_NQR_line_MHz": 64.3}, "Bi": {"Vzz_1e21_V_per_m2": -27.7, "asymmetry": 0.0, "Vzz_axis": "along c", "isotope": "209Bi", "quadrupole_coupling_size_MHz": 283, "highest_NQR_line_MHz": 47.1}, "Sb1": {"Vzz_1e21_V_per_m2": -8.68, "asymmetry": 0.0, "isotope": "121Sb", "quadrupole_coupling_size_MHz": 114, "highest_NQR_line_MHz": 34.2}, "Sb2": {"Vzz_1e21_V_per_m2": -4.9, "asymmetry": 0.1, "isotope": "121Sb", "quadrupole_coupling_size_MHz": 64.4, "highest_NQR_line_MHz": 19.3}}}, "ground_state": {"method": "r²SCAN", "program": "dft", "energy_above_hull_meV_per_atom": 74, "magnetic_order": "ferromagnetic", "kind_of_order_is_decided_in_this_method": false}, "notes_on_the_results": {"notes": ["The gradients are for atoms at rest. Vzz is the tensor's principal value of largest size. A coupling is the size of eQVzz/h, for the isotope's tabulated quadrupole moment Q (Stone, IAEA, INDC(NDS)-0833, 2021, and for Bi arXiv:2503.19488). A site's number counts its element's sites in the structure's order.", "By Löwdin's projections in the DFT code, Bi's p orbital along the axis of Vzz holds 1.19 electrons, and the two across it 1.02 each on average. These counts move charge from anions to cations, so they compare only between sites with like neighbours, and to about 0.03 electron. In our tests an imbalance of under 0.2 electron followed the gradient poorly.", "The gradient at Ir1, Ir2 and Ir3 is less sure than the known error says.", "At La, Ir1, Ir2, Ir3, Sb1 and Sb2, a coarser mesh of k-points may change the gradient by up to a quarter, or by 0.04 × 10²¹ V/m² where it is small.", "The remaining notes are on the crystal's structure and ground state.", "The magnetic order is undecided, since the lowest states are too close to rank with confidence."]}, "run_times": {"this_property": ["r²SCAN single point with electric field gradients (10 atoms, 1,800 k-points, spin-polarised): 2.3 min on 16 vCPUs (Intel Xeon).", "r²SCAN single point with electric field gradients on a coarser k-mesh as a check (10 atoms, 784 k-points, spin-polarised): 6.9 min on 4 vCPUs (Intel Xeon).", "r²SCAN single point (10 atoms, 512 k-points, spin-polarised): 28 s on 16 vCPUs (AMD EPYC).", "Together these used 72 vCPU-minutes."]}}